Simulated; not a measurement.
{"formula": "C16H14N4", "space_group": "P2_1/c", "property": "relaxed structure and formation energy", "method": {"name": "r²SCAN+rVV10", "program": "dft", "known_error": "On molecular and organic crystals with hydrogen in our tests, none with a Hubbard U, it put 14 formation energies 0.1 eV per atom below their measured enthalpies, and made volumes 5% too small, on average. Its competing phases and elements may have used any of our builds. Put on one zero, their energies agreed within 0.13 meV per atom in nine of ten, but about one magnetic run in fifty ended in another state."}, "notes": ["The hull is built from a list of measured and predicted phases of these elements, in the same method. Most of those were relaxed by a learned potential and then loosely by DFT, which in a few left the potential's cell as it was.", "The formation energy leaves out zero-point energy, which matters with so much hydrogen.", "The cohesive energy is relative to free atoms, and not to free molecules.", "An organic compound can lie far above the hull and still keep, since its bonds change only over high barriers.", "The groups are judged by their atoms' distances, and leave out bonds to metals.", "A label such as C1 counts that element's sites, in the structure's order.", "The formation energy is relative to graphite, H₂ molecules and N₂ molecules.", "Our list of phases has no other structure of this formula, so none was compared."], "caution": "Some of these results are doubtful; see the notes after them.", "structure": {"cell": {"a": 14.158, "b": 4.894, "c": 9.433, "beta": 104.31}, "sites": [["C", "4e", 0.0717, 0.1527, 0.0656], ["C", "4e", 0.1556, 0.3248, 0.1434], ["C", "4e", 0.2247, 0.5539, 0.8177], ["C", "4e", 0.2405, 0.1542, 0.2252], ["C", "4e", 0.3017, 0.7105, 0.8967], ["C", "4e", 0.3349, 0.2028, 0.212], ["C", "4e", 0.3959, 0.6594, 0.884], ["C", "4e", 0.4123, 0.0472, 0.2916], ["H", "4e", 0.1301, 0.0416, 0.7189], ["H", "4e", 0.1512, 0.5947, 0.8276], ["H", "4e", 0.1787, 0.0451, 0.564], ["H", "4e", 0.2878, 0.6282, 0.4676], ["H", "4e", 0.3477, 0.1367, 0.6395], ["H", "4e", 0.4564, 0.7196, 0.4457], ["H", "4e", 0.4857, 0.0879, 0.2815], ["N", "4e", 0.0149, 0.6899, 0.4034], ["N", "4e", 0.088, 0.5342, 0.4707]], "relaxed_in": "r²SCAN+rVV10", "before_relaxation": {"source": "a measured one from the Crystallography Open Database", "space_group": "P2_1/c", "cell": {"a": 14.335, "b": 5.03, "c": 9.575, "beta": 104.57}, "sites": [["C", "4e", 0.0716, 0.1455, 0.0666], ["C", "4e", 0.1552, 0.3103, 0.1448], ["C", "4e", 0.2248, 0.5572, 0.8173], ["C", "4e", 0.2394, 0.1439, 0.2262], ["C", "4e", 0.3006, 0.7077, 0.8945], ["C", "4e", 0.3319, 0.1902, 0.213], ["C", "4e", 0.3929, 0.658, 0.8819], ["C", "4e", 0.4083, 0.0401, 0.2914], ["H", "4e", 0.1342, 0.0716, 0.7138], ["H", "4e", 0.1614, 0.5917, 0.8266], ["H", "4e", 0.1767, 0.076, 0.5744], ["H", "4e", 0.2895, 0.6547, 0.4563], ["H", "4e", 0.3432, 0.1745, 0.65], ["H", "4e", 0.4455, 0.7398, 0.4356], ["H", "4e", 0.4717, 0.0743, 0.2825], ["N", "4e", 0.0134, 0.6817, 0.4022], ["N", "4e", 0.087, 0.5318, 0.4711]]}}, "values": {"formation_energy_eV_per_atom": 0.074, "energy_above_hull_meV_per_atom": 264, "cohesive_energy_eV_per_atom": 5.08, "band_gap_eV": 1.75, "gap_is_direct": false, "least_direct_gap_eV": 1.77, "density_g_per_cm3": 1.38, "volume_Å3_per_atom": 9.31, "magnetic_order": "none", "covalent_groups_of_non_metals_per_formula_unit": {"C16H14N4": 1}, "dimensions_of_bonding": 0, "is_polar": false, "nearest_neighbours_Å": {"C–H": 1.08, "N–N": 1.32, "C–N": 1.34, "C–C": 1.39}, "neighbours": {"C1": "2 N at 1.34 Å (124° apart) and 1 C at 1.49 Å", "C2": "2 H at 1.09 Å (108° apart) and 2 C at 1.49 and 1.51 Å (C–C–C 112°)", "C3, C5, C6, C7 and C8": "1 H at 1.08 to 1.09 Å and 2 C at 1.39 Å (C–C–C 120 to 121°)", "C4": "3 C (2 at 1.39 and 1 at 1.51 Å)", "H1, H2, H3, H4, H5, H6 and H7": "1 C at 1.08 to 1.09 Å", "N1 and N2": "1 N at 1.32 Å and 1 C at 1.34 Å (N–N–C 118°)"}, "lowest_mixture_of_other_formulas": [{"formula": "NH3", "space_group": "P2_13", "share_of_atoms": 0.471, "formation_energy_eV_per_atom": -0.365, "structure_is_from": "the Materials Project"}, {"formula": "C", "share_of_atoms": 0.456}, {"formula": "CH4", "space_group": "I-43m", "share_of_atoms": 0.073, "formation_energy_eV_per_atom": -0.258, "structure_is_from": "the Materials Project"}], "energy_above_that_mixture_meV_per_atom": 264}, "measured": ["Measured at 150 K: a = 14.335 Å, b = 5.030 Å, c = 9.575 Å and β = 104.57° (Barnes, Acta Crystallographica E, 2002; COD 2201118). The relaxed volume is 5.2% smaller. In the measured cell, the relaxed fractional coordinates put every atom but H within 0.08 Å of its measured place, and every H within 0.24 Å. A measured place of H is often rough, above all where it was found with X-rays, which hardly see H and put it too near the atom that it is bonded to."], "notes_on_the_results": {"notes": ["DFT reaches this structure both by itself and after a learned potential has taken the relaxation's first steps. No distortion of lower symmetry was looked for, except any that an order of spins or orbitals brings, so the crystal may be unstable against one.", "Its volume ends 5% smaller than in the measured structure from which it began. The calculation leaves out thermal and zero-point expansion.", "The strongest bonds, judged by their lengths, form separate C₁₆H₁₄N₄ groups, and the shortest contact between those is H–H at 2.27 Å. Between atoms other than H it is C–N at 3.36 Å.", "No moments survive from a start with parallel spins.", "The band gap is indirect, from the zone-boundary point k = (0.5, 0, 0) to a point near k = (0.44, 0.4, 0.03). The least direct gap lies at a point near k = (0.33, 0.44, 0.08). Here k is in the reciprocal axes of the conventional cell.", "In our tests on crystals of molecules, so narrow a gap in r²SCAN+rVV10 was typically 25 to 40% narrower than HSE06's, which may itself be too narrow."]}, "run_times": {"relaxation_and_ground_state": ["The learned potential PET-MAD, first guess at the structure, which DFT may not use (68 atoms): 58 s on 4 vCPUs (AMD EPYC).", "r²SCAN+rVV10 single point, 2 runs (68 atoms, 18 k-points, spin-polarised): 12 to 21 s each on 16 vCPUs (Intel Xeon).", "r²SCAN+rVV10 relaxation, 4 runs (68 atoms): from 15 s (12 k-points, 9 steps) to 36 s (18 k-points, 15 steps) on 16 vCPUs, summing to 96 s.", "r²SCAN+rVV10 single point with band energies, 2 runs (68 atoms, 18 k-points): 16 s (bands at 56 k-points) and 23 s (bands at 46 k-points) on 16 vCPUs.", "Together these used 49 vCPU-minutes."]}}